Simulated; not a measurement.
{"series": "Core levels after adsorption of compounds of B on Ru(0001), with a quarter layer of O in hcp hollows (2×2)", "what_changes": "the ligands", "about": "These values are gathered from the members' own records, and the series may have further members that aren't given here. A pair of members is compared in the methods that have both. The methods disagree on it if two put it in opposite orders, each by more than any stated margin, and it's otherwise too close to tell if one is within that margin. Signs are counted likewise. A percentage is null where the mean size is within the margin. Agreement between methods doesn't show that they're right.", "quantities": [{"quantity": "B 1s binding energy from the Fermi level, in eV", "methods_and_checks": ["Plane-wave PAW DFT in VASP 6.6.1, as the difference of total energies with and without a core hole, corrected on a surface for the hole's periodic images. Each functional takes the same structure, which r²SCAN+rVV10 in our DFT code relaxed, mostly from a learned potential's proposal. Each element's binding energies are tied to one measured line, so the functionals' agreement on their size shows little, and it's their changes between members that test them. The runs have a frozen core, and on our test molecules r²SCAN's 2p shifts of Al, Si, P and S were on average 6 to 7% larger than all-electron PySCF's, by up to 0.6 eV, and some metals' were off by as large a share or more. A small shift whose initial- and final-state parts nearly cancel can be off by a larger one. A member with unlike atoms of an element gives the sort that its note names. Unless the quantity names an element, that atom can be of another element from one member to the next, as the one that binds comes first. Outside metals each face has its own zero, its vacuum level, so a change of binding energy between faces includes that of their potentials, and spectra wouldn't show it as it stands. Members can differ in their site and coverage, and their own records have the known errors."], "members": [{"member": "BH3", "note": "1s of B in BH3, bonded to 3 H, and to 3 Ru of the surface; its sort is unchecked against measurements", "r²SCAN": 188.3, "RPBE": 188.72, "PBEsol": 188.63}, {"member": "BF3", "note": "1s of B in BF3, bonded to 3 F, and to O of the surface; its sort is unchecked against measurements", "r²SCAN": 193.22, "RPBE": 193.34, "PBEsol": 193.13}, {"member": "BCl3", "note": "1s of B in BCl3, bonded to 3 Cl, and to Ru of the surface; its sort is unchecked against measurements", "r²SCAN": 190.91, "RPBE": 191.22, "PBEsol": 191.17}, {"member": "BMe3", "note": "1s of B in BMe3, bonded to 3 C, and to O of the surface; its sort is unchecked against measurements", "r²SCAN": 188.14, "RPBE": 188.5, "PBEsol": 188.36}], "agreement": {"margin": 0.1, "all methods": {"on_each_member's_sign": {"agree": 4, "disagree": 0}, "on_each_pair's_order": {"agree": 6, "disagree": 0}}, "RPBE against r²SCAN": {"on_each_member's_sign": {"agree": 4, "disagree": 0}, "on_each_pair's_order": {"agree": 6, "disagree": 0}, "mean_difference": 0.303, "mean_absolute_difference_as_percent_of_the_mean_size": 0.2, "mean_absolute_difference_in_changes_between_members_as_percent_of_their_mean_size": 5.3}, "PBEsol against r²SCAN": {"on_each_member's_sign": {"agree": 4, "disagree": 0}, "on_each_pair's_order": {"agree": 6, "disagree": 0}, "mean_difference": 0.18, "mean_absolute_difference_as_percent_of_the_mean_size": 0.1, "mean_absolute_difference_in_changes_between_members_as_percent_of_their_mean_size": 7.3}}}, {"quantity": "shift of the named atom's line from the free molecule's, in eV", "methods_and_checks": ["Plane-wave PAW DFT in VASP 6.6.1, as the difference of total energies with and without a core hole, corrected on a surface for the hole's periodic images. Each functional takes the same structure, which r²SCAN+rVV10 in our DFT code relaxed, mostly from a learned potential's proposal. Each element's binding energies are tied to one measured line, so the functionals' agreement on their size shows little, and it's their changes between members that test them. The runs have a frozen core, and on our test molecules r²SCAN's 2p shifts of Al, Si, P and S were on average 6 to 7% larger than all-electron PySCF's, by up to 0.6 eV, and some metals' were off by as large a share or more. A small shift whose initial- and final-state parts nearly cancel can be off by a larger one. A member with unlike atoms of an element gives the sort that its note names. Unless the quantity names an element, that atom can be of another element from one member to the next, as the one that binds comes first. Outside metals each face has its own zero, its vacuum level, so a change of binding energy between faces includes that of their potentials, and spectra wouldn't show it as it stands. Members can differ in their site and coverage, and their own records have the known errors."], "members": [{"member": "BH3", "note": "1s of B in BH3, bonded to 3 H, and to 3 Ru of the surface; counted from free BH3's B bonded to 3 H; its sort is unchecked against measurements", "r²SCAN": -4.32, "RPBE": -4.48, "PBEsol": -4.25}, {"member": "BF3", "note": "1s of B in BF3, bonded to 3 F, and to O of the surface; counted from free BF3's B bonded to 3 F; its sort is unchecked against measurements", "r²SCAN": -4.48, "RPBE": -4.41, "PBEsol": -4.31}, {"member": "BCl3", "note": "1s of B in BCl3, bonded to 3 Cl, and to Ru of the surface; counted from free BCl3's B bonded to 3 Cl; its sort is unchecked against measurements", "r²SCAN": -3.86, "RPBE": -3.74, "PBEsol": -3.5}, {"member": "BMe3", "note": "1s of B in BMe3, bonded to 3 C, and to O of the surface; counted from free BMe3's B bonded to 3 C; its sort is unchecked against measurements", "r²SCAN": -2.57, "RPBE": -2.65, "PBEsol": -2.5}], "agreement": {"margin": 0.1, "all methods": {"on_each_member's_sign": {"agree": 4, "disagree": 0}, "on_each_pair's_order": {"agree": 5, "disagree": 0, "too_close_to_tell": 1}}, "RPBE against r²SCAN": {"on_each_member's_sign": {"agree": 4, "disagree": 0}, "on_each_pair's_order": {"agree": 5, "disagree": 0, "too_close_to_tell": 1}, "mean_difference": -0.0125, "mean_absolute_difference_as_percent_of_the_mean_size": 2.8, "mean_absolute_difference_in_changes_between_members_as_percent_of_their_mean_size": 16.0}, "PBEsol against r²SCAN": {"on_each_member's_sign": {"agree": 4, "disagree": 0}, "on_each_pair's_order": {"agree": 5, "disagree": 0, "too_close_to_tell": 1}, "mean_difference": 0.168, "mean_absolute_difference_as_percent_of_the_mean_size": 4.4, "mean_absolute_difference_in_changes_between_members_as_percent_of_their_mean_size": 15.7}}}, {"quantity": "shift from the substrate's own line, of a surface atom that the species has changed, in eV", "methods_and_checks": ["Plane-wave PAW DFT in VASP 6.6.1, as the difference of total energies with and without a core hole, corrected on a surface for the hole's periodic images. Each functional takes the same structure, which r²SCAN+rVV10 in our DFT code relaxed, mostly from a learned potential's proposal. Each element's binding energies are tied to one measured line, so the functionals' agreement on their size shows little, and it's their changes between members that test them. The runs have a frozen core, and on our test molecules r²SCAN's 2p shifts of Al, Si, P and S were on average 6 to 7% larger than all-electron PySCF's, by up to 0.6 eV, and some metals' were off by as large a share or more. A small shift whose initial- and final-state parts nearly cancel can be off by a larger one. A member with unlike atoms of an element gives the sort that its note names. Unless the quantity names an element, that atom can be of another element from one member to the next, as the one that binds comes first. Outside metals each face has its own zero, its vacuum level, so a change of binding energy between faces includes that of their potentials, and spectra wouldn't show it as it stands. Members can differ in their site and coverage, and their own records have the known errors."], "members": [{"member": "BH3", "note": "3d5/2 of surface Ru bonded to O and 9 Ru, and to B of the species; its sort is unchecked against measurements", "r²SCAN": -0.05, "RPBE": -0.05, "PBEsol": -0.05}, {"member": "BF3", "note": "3d5/2 of surface Ru bonded to 9 Ru, and to F of the species; its sort is unchecked against measurements", "r²SCAN": -0.33, "RPBE": -0.32, "PBEsol": -0.28}, {"member": "BCl3", "note": "3d5/2 of surface Ru bonded to O and 9 Ru, and to B of the species; its sort is unchecked against measurements", "r²SCAN": -0.07, "RPBE": -0.07, "PBEsol": -0.08}], "agreement": {"margin": 0.1, "all methods": {"on_each_member's_sign": {"agree": 1, "disagree": 0, "too_close_to_tell": 2}, "on_each_pair's_order": {"agree": 2, "disagree": 0, "too_close_to_tell": 1}}, "RPBE against r²SCAN": {"on_each_member's_sign": {"agree": 1, "disagree": 0, "too_close_to_tell": 2}, "on_each_pair's_order": {"agree": 2, "disagree": 0, "too_close_to_tell": 1}, "mean_difference": 0.00333, "mean_absolute_difference_as_percent_of_the_mean_size": 2.2, "mean_absolute_difference_in_changes_between_members_as_percent_of_their_mean_size": 3.6}, "PBEsol against r²SCAN": {"on_each_member's_sign": {"agree": 1, "disagree": 0, "too_close_to_tell": 2}, "on_each_pair's_order": {"agree": 2, "disagree": 0, "too_close_to_tell": 1}, "mean_difference": 0.0133, "mean_absolute_difference_as_percent_of_the_mean_size": 13.3, "mean_absolute_difference_in_changes_between_members_as_percent_of_their_mean_size": 21.4}}}]}